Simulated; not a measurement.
{"material": "amorphous SiO₂/largely crystalline HfO₂ with an oxide layer of 75% Th and 25% Ba", "family": "dipole layers between amorphous silica and largely crystalline hafnia", "design": {"dopant": "Th", "codopant": "Ba", "share": 25}, "added_cations_1e14_per_cm2": {"Ba": 1.81, "Th": 5.44}, "method": "Learned potentials made this structure. NEP89 quenched the two films, and PET-MAD relaxed them, and then, with every mass set to 25 u, melted the middle of the stack at 5000 K, held it at 3200 K for 4.5 ps, cooled it to 1400 K in 9 ps and then to 100 K, and relaxed it. r²SCAN at 500 eV (PAW, Γ point, dipole correction) then relaxed it for up to 12 steps, towards 0.12 eV/Å. Atoms tagged 0 stayed where the potentials put them, and those tagged 2 moved as one body. The undoped stacks' and crystalline oxides' values were calculated beforehand in the DFT code, with the same PAW files. A threshold shift is the vacuum step of a blank, which is the same stack with a layer of HfO₂, less this stack's.", "check_against_measurements": "This method missed its check: for six elements, differences between mean shifts were 0.32 V off, where 0.25 was allowed and predicting no change gives 0.44. That supports a large change's direction, and not its size. The other quantities are unchecked. No measured shift was compared for Ba. No measured shift was compared for Th.", "limits": "There is no silicon channel, gate metal or fixed charge, and the layer was put at the interface by hand. The potentials have no explicit long-range electrostatics. PET-MAD's energies favour large dipoles more than r²SCAN's do, so it probably exaggerates differences between layers. The slab's free faces can set its gap. The melt's height is fixed by an assumed volume for each oxide, which the added thickness mostly repeats.", "note": "This is one small glass. Its step scatters from glass to glass by 0.6 to 1.2 V, depending on the layer, so only the mean of many is a prediction. A state's shares are as the DFT code divides it among the atoms, and another division would give other shares.", "zero_of_the_shifts": "The blank only adds HfO₂ to HfO₂, which should shift nothing, yet its vacuum step lies 0.26 ± 0.05 V from that of the stack with no layer, for an unknown cause. So the zero of these shifts is unsure by about that much, and those from the blank were mostly more negative than the measured ones.", "threshold_shift_of_all_cells_V": {"mean": -0.793, "standard_error": 0.072, "cells": 128, "mean_from_the_stack_with_no_layer": -0.529}, "r2SCAN": {"vacuum_step_hafnia_less_silica_eV": 0.896, "slab_gap_eV": 3.396, "highest_filled_state_shares": {"Si": 0.0, "O": 0.95, "Hf": 0.05, "Ba": 0.0, "Th": 0.0}, "lowest_empty_state_shares": {"Si": 0.26, "O": 0.71, "Hf": 0.0, "Ba": 0.02, "Th": 0.01}, "threshold_shift_V": -2.292, "largest_force_left_eV_per_angstrom": 0.119, "dopants": {"Ba": {"effective_coordination_number": 5.83, "oxygen_bond_angstrom": 2.817, "share_of_its_oxygens_on_Si": 0.93, "share_of_its_oxygens_on_Hf": 0.13}, "Th": {"effective_coordination_number": 5.74, "oxygen_bond_angstrom": 2.345, "share_of_its_oxygens_on_Si": 0.37, "share_of_its_oxygens_on_Hf": 0.59}}, "Si_O_Si_bridges": 42, "oxygens_on_one_Si": 12, "O_O_bonds": 0}, "structure_from_the_learned_potentials": {"cell_angstrom": [10.5, 10.5, 30.0], "elements": "Si O O Si O O O O O O O O O O Si O O O O Si O Si O Si O O O Si O O Si O Si Si O O O O O Si O O Si Si Si Si Si O O O O O O Si Si O O O Si Si Si Si O O O O O O Si Si O O O O Hf O O Hf Hf O O Hf O O O O O Hf Hf O O Hf Hf O O Hf O O O O O Hf O O O Hf Hf Hf O O Hf O O O Hf O O O O O O O O Hf O Hf Hf Hf Hf O O O O O O O O Hf Hf Hf Hf O O O O Ba O Th Ba O O O O O Th Th Th O O O O O O Th O Th", "tags": "1001111100110100100000001010110110011001000101000001100100111100111110012212212222211111122211212111212122211212122211221122112121112212122211111111111111111111111111", "positions_angstrom": [[5.236, 4.853, 9.968], [6.033, 1.217, 6.426], [3.886, 8.082, 8.742], [4.852, 6.926, 12.335], [2.965, 3.996, 14.605], [8.708, 3.207, 11.523], [10.404, 0.644, 9.705], [6.79, 4.362, 10.246], [4.447, 2.524, 8.153], [1.002, 2.716, 5.389], [4.379, 5.93, 13.572], [8.124, 9.966, 10.373], [8.086, 0.843, 8.112], [1.672, 7.902, 9.985], [3.244, 1.565, 8.682], [6.092, 9.52, 7.958], [3.65, 7.936, 11.92], [9.304, 9.105, 8.161], [6.905, 5.936, 6.155], [1.547, 9.244, 5.993], [5.449, 5.414, 8.405], [9.769, 4.477, 8.622], [0.288, 3.91, 7.522], [2.596, 6.413, 6.116], [8.133, 3.48, 17.03], [10.462, 9.365, 5.714], [1.533, 6.51, 12.213], [6.982, 0.121, 7.128], [10.469, 4.634, 12.743], [4.172, 3.831, 10.49], [2.14, 1.703, 6.004], [0.647, 3.095, 10.505], [0.105, 6.303, 12.939], [4.805, 9.402, 8.929], [7.857, 9.764, 6.06], [8.761, 3.205, 8.979], [1.348, 9.122, 12.345], [8.753, 5.523, 7.932], [1.642, 5.239, 5.518], [3.88, 5.318, 15.025], [5.622, 3.816, 6.254], [9.032, 7.354, 6.097], [8.516, 5.862, 6.368], [6.74, 0.195, 10.979], [4.952, 2.414, 6.602], [0.976, 1.51, 10.629], [9.152, 8.893, 6.526], [4.192, 6.049, 6.097], [2.104, 0.169, 5.452], [2.278, 7.878, 5.411], [9.487, 4.816, 5.507], [9.368, 7.002, 12.186], [2.554, 1.51, 10.139], [5.515, 5.344, 6.769], [2.284, 7.912, 8.493], [5.5, 9.767, 10.379], [2.138, 6.531, 7.671], [2.01, 1.713, 7.64], [9.057, 10.455, 9.102], [2.056, 7.919, 11.606], [10.102, 4.023, 11.302], [7.721, 3.055, 10.228], [3.814, 0.082, 8.52], [1.738, 9.137, 7.597], [9.997, 5.181, 10.093], [1.104, 1.261, 12.184], [5.21, 6.203, 10.891], [0.612, 3.876, 15.827], [2.017, 3.112, 15.717], [0.465, 4.179, 5.932], [3.65, 2.209, 5.655], [6.588, 0.378, 12.543], [7.286, 10.121, 24.544], [2.038, 3.11, 24.562], [8.755, 10.401, 17.974], [2.038, 10.114, 24.55], [4.482, 6.607, 24.611], [0.392, 1.198, 20.116], [5.911, 3.11, 23.07], [9.726, 3.114, 24.608], [7.286, 3.117, 24.538], [0.666, 10.115, 23.078], [9.727, 6.617, 24.602], [2.946, 6.046, 19.117], [5.074, 1.58, 19.142], [4.462, 0.613, 16.524], [0.654, 3.039, 20.923], [6.668, 4.784, 20.379], [7.679, 0.711, 14.337], [2.038, 6.617, 24.56], [4.482, 3.104, 24.606], [0.668, 3.116, 23.087], [1.77, 4.798, 20.317], [1.343, 9.274, 15.734], [10.051, 4.864, 22.792], [5.808, 8.443, 20.143], [2.074, 8.362, 22.598], [0.854, 9.926, 20.941], [8.945, 0.621, 20.075], [6.233, 7.667, 12.662], [7.323, 8.364, 22.593], [1.999, 8.332, 20.334], [10.049, 8.366, 22.786], [1.67, 8.584, 18.361], [2.077, 4.867, 22.605], [8.581, 8.365, 24.175], [3.33, 1.357, 24.183], [7.108, 1.466, 20.228], [3.327, 3.568, 20.468], [7.324, 4.872, 22.589], [3.874, 1.783, 20.641], [4.481, 10.107, 24.608], [8.135, 3.407, 19.921], [9.727, 10.115, 24.601], [8.577, 1.365, 24.172], [7.321, 1.365, 22.586], [9.348, 1.717, 14.143], [3.883, 8.799, 20.12], [10.05, 1.368, 22.788], [4.794, 1.358, 22.787], [0.121, 0.837, 18.097], [5.868, 2.98, 21.044], [4.8, 4.861, 22.795], [3.33, 8.357, 24.184], [6.008, 10.331, 20.957], [4.418, 5.877, 17.846], [8.578, 4.864, 24.175], [9.141, 4.469, 18.429], [5.912, 10.11, 23.076], [9.246, 5.962, 16.952], [8.002, 5.925, 19.263], [1.036, 6.639, 20.933], [2.074, 1.369, 22.598], [4.798, 8.358, 22.793], [9.458, 8.501, 17.363], [7.288, 6.616, 24.554], [7.465, 8.99, 18.952], [0.668, 6.615, 23.083], [5.917, 6.611, 23.081], [3.333, 4.858, 24.188], [7.786, 7.348, 17.743], [6.702, 2.349, 14.934], [7.848, 5.342, 13.979], [6.896, 7.436, 16.033], [0.549, 4.663, 18.748], [7.828, 7.112, 10.285], [7.307, 1.289, 18.231], [5.657, 2.453, 17.042], [3.758, 2.474, 12.526], [5.026, 4.794, 16.056], [8.015, 10.468, 16.106], [5.933, 6.607, 20.973], [2.93, 2.842, 17.03], [6.809, 1.716, 10.317], [2.472, 0.373, 17.242], [7.957, 7.504, 14.176], [0.478, 10.425, 13.946], [10.496, 6.71, 14.498], [5.624, 7.323, 18.369], [8.917, 9.573, 13.691], [2.397, 1.017, 19.512], [1.819, 1.58, 15.108], [3.072, 6.312, 16.066], [8.935, 3.86, 15.02], [5.576, 4.478, 18.69], [0.826, 7.276, 16.733]]}, "structure_after_r2SCAN": {"cell_angstrom": [10.5, 10.5, 30.0], "elements": "Si O O Si O O O O O O O O O O Si O O O O Si O Si O Si O O O Si O O Si O Si Si O O O O O Si O O Si Si Si Si Si O O O O O O Si Si O O O Si Si Si Si O O O O O O Si Si O O O O Hf O O Hf Hf O O Hf O O O O O Hf Hf O O Hf Hf O O Hf O O O O O Hf O O O Hf Hf Hf O O Hf O O O Hf O O O O O O O O Hf O Hf Hf Hf Hf O O O O O O O O Hf Hf Hf Hf O O O O Ba O Th Ba O O O O O Th Th Th O O O O O O Th O Th", "tags": "1001111100110100100000001010110110011001000101000001100100111100111110012212212222211111122211212111212122211212122211221122112121112212122211111111111111111111111111", "positions_angstrom": [[5.234, 4.853, 9.981], [6.033, 1.217, 6.426], [3.886, 8.082, 8.742], [4.839, 7.021, 12.234], [2.716, 4.13, 14.413], [8.76, 3.241, 11.51], [10.4, 0.667, 9.681], [6.801, 4.391, 10.265], [4.447, 2.524, 8.153], [1.002, 2.716, 5.389], [4.274, 6.01, 13.395], [8.114, 9.998, 10.383], [8.086, 0.843, 8.112], [1.64, 7.913, 9.955], [3.244, 1.565, 8.682], [6.092, 9.52, 7.958], [3.671, 8.071, 11.797], [9.304, 9.105, 8.161], [6.905, 5.936, 6.155], [1.547, 9.244, 5.993], [5.449, 5.414, 8.405], [9.769, 4.477, 8.622], [0.288, 3.91, 7.522], [2.596, 6.413, 6.116], [7.865, 3.688, 16.752], [10.462, 9.365, 5.714], [1.596, 6.608, 12.217], [6.982, 0.121, 7.128], [10.519, 4.711, 12.68], [4.2, 3.8, 10.496], [2.14, 1.703, 6.004], [0.645, 3.141, 10.385], [0.144, 6.39, 12.884], [4.805, 9.402, 8.929], [7.857, 9.764, 6.06], [8.744, 3.222, 8.966], [1.349, 9.246, 12.223], [8.753, 5.523, 7.932], [1.642, 5.239, 5.518], [3.652, 5.449, 14.804], [5.622, 3.816, 6.254], [9.032, 7.354, 6.097], [8.516, 5.862, 6.368], [6.708, 0.22, 10.946], [4.952, 2.414, 6.602], [0.971, 1.558, 10.6], [9.152, 8.893, 6.526], [4.192, 6.049, 6.097], [2.104, 0.169, 5.452], [2.278, 7.878, 5.411], [9.487, 4.816, 5.507], [9.435, 7.09, 12.098], [2.55, 1.512, 10.135], [5.515, 5.344, 6.769], [2.284, 7.912, 8.493], [5.497, 9.777, 10.351], [2.138, 6.531, 7.671], [2.01, 1.713, 7.64], [9.056, 10.46, 9.108], [2.067, 8.012, 11.559], [10.153, 4.071, 11.258], [7.733, 3.088, 10.24], [3.814, 0.082, 8.52], [1.738, 9.137, 7.597], [10.013, 5.224, 10.057], [1.017, 1.39, 12.16], [5.177, 6.249, 10.816], [0.321, 3.98, 15.625], [1.747, 3.252, 15.523], [0.465, 4.179, 5.932], [3.65, 2.209, 5.655], [6.393, 0.403, 12.479], [7.053, 10.49, 24.268], [1.805, 3.479, 24.285], [8.549, 10.618, 17.847], [1.805, 10.483, 24.273], [4.248, 6.976, 24.334], [0.157, 1.569, 19.843], [5.677, 3.479, 22.794], [9.492, 3.483, 24.331], [7.052, 3.486, 24.261], [0.432, 10.484, 22.801], [9.494, 6.986, 24.325], [2.659, 6.309, 18.66], [4.793, 1.901, 18.845], [4.266, 0.912, 16.142], [0.376, 3.462, 20.564], [6.428, 5.121, 20.109], [7.486, 0.662, 14.245], [1.805, 6.986, 24.284], [4.248, 3.474, 24.329], [0.434, 3.485, 22.81], [1.508, 5.173, 19.985], [1.232, 9.441, 15.615], [9.818, 5.234, 22.516], [5.556, 8.784, 19.909], [1.841, 8.731, 22.322], [0.581, 10.299, 20.697], [8.728, 0.928, 19.871], [6.237, 7.731, 12.562], [7.089, 8.733, 22.316], [1.753, 8.749, 20.139], [9.816, 8.735, 22.51], [1.392, 8.896, 18.188], [1.844, 5.236, 22.328], [8.347, 8.734, 23.898], [3.097, 1.726, 23.907], [6.904, 1.802, 19.999], [3.056, 3.939, 20.188], [7.091, 5.241, 22.312], [3.643, 2.161, 20.374], [4.248, 10.476, 24.332], [7.898, 3.734, 19.619], [9.494, 10.484, 24.324], [8.344, 1.734, 23.896], [7.088, 1.734, 22.31], [9.17, 1.655, 14.049], [3.633, 9.174, 19.832], [9.816, 1.737, 22.512], [4.561, 1.727, 22.51], [-0.1, 1.11, 17.863], [5.622, 3.324, 20.761], [4.566, 5.23, 22.519], [3.097, 8.726, 23.907], [5.762, 10.689, 20.69], [4.236, 6.174, 17.533], [8.344, 5.234, 23.899], [8.846, 4.79, 18.083], [5.678, 10.48, 22.799], [8.845, 6.232, 16.55], [7.737, 6.227, 18.944], [0.852, 7.003, 20.653], [1.841, 1.738, 22.322], [4.565, 8.728, 22.516], [9.243, 8.702, 17.202], [7.054, 6.985, 24.278], [7.244, 9.26, 18.783], [0.435, 6.984, 22.807], [5.683, 6.98, 22.804], [3.1, 5.227, 23.912], [7.476, 7.664, 17.491], [6.574, 2.438, 14.633], [7.742, 5.36, 13.607], [6.555, 7.636, 15.779], [0.229, 5.301, 18.379], [7.807, 7.116, 10.31], [7.101, 1.524, 18.033], [5.488, 2.657, 16.795], [3.874, 2.401, 12.636], [4.794, 4.916, 15.83], [7.651, 10.525, 16.044], [5.686, 6.941, 20.704], [2.607, 3.022, 16.868], [6.831, 1.745, 10.311], [2.319, 0.568, 17.073], [7.946, 7.451, 14.143], [0.339, 10.462, 13.844], [10.483, 6.838, 14.42], [5.348, 7.678, 18.132], [8.733, 9.58, 13.624], [2.155, 1.33, 19.308], [1.606, 1.707, 14.933], [2.881, 6.513, 15.785], [8.69, 3.804, 14.712], [5.341, 4.806, 18.44], [0.63, 7.375, 16.728]]}, "run_times": ["melt and quench of 2 cells with the learned potential PET-MAD, 64 runs (166 atoms): 2,287 to 4,981 s each on 4 vCPUs (AMD EPYC, Intel Xeon).", "r²SCAN relaxation, 128 runs (166 atoms): 161 to 1,592 s each on 16 vCPUs (AMD EPYC, Intel Xeon).", "HSE06 single point, 4 runs (166 atoms): 442 to 631 s each on 16 vCPUs (AMD EPYC)."]}